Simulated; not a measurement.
{"material": "A free film of non-polar orthorhombic (Pbcn) Hf0.5Zr0.5O2 with (100) faces, 6 layers of cations thick, at its crystal's own lattice, with 1 × (O replaced by NH) on each face of the cell", "series": ["A free film of non-polar orthorhombic (Pbcn) Hf0.5Zr0.5O2 with (100) faces, 6 layers of cations thick, at its crystal's own lattice, with both faces ended alike. What changes is the ending.", "A free film of Hf0.5Zr0.5O2 with faces that come from the fluorite cube's {100}, 6 layers of cations thick, at its crystal's own lattice, with 1 × (O replaced by NH) on each face of the cell. What changes is the phase and its face.", "A free film of a compound in the phase non-polar orthorhombic (Pbcn) with (100) faces, 6 layers of cations thick, at its crystal's own lattice, with 1 × (O replaced by NH) on each face of the cell. What changes is the compound."], "method": "Plane-wave PAW DFT in VASP 6.6.1, with static nuclei and a 600 eV cutoff, on a neutral periodic film of Hf6Zr6O22N2H2 with 14 Å of vacuum and a dipole correction. It was cut from the crystal's r²SCAN+rVV10 structure (indexed on a cell of 4.949, 5.694 and 5.209 Å at 90.0°, 90.0° and 90.0°), with a face of 5.209 × 5.694 Å at 90.0°. Hf and Zr fill alternate planes, which cross the film. Energies are on a 2×2 k-mesh that is shifted off Γ. Levels are on a 2×2 one with Γ, which can miss a band's edge, and so are HSE06's energies, as differences from r²SCAN+rVV10's. One-shot HSE06 is HSE06's energy and levels on r²SCAN+rVV10's orbitals, without self-consistency. There is no vibrational energy, substrate or electrode. The learned potential PET-MAD, with an electrostatic term of ours, relaxed 489 arrangements of a face on 1 cut of the crystal, with the inside held, and then 44 whole films. It also relaxed 18 starts made from the forms that like films take at another thickness or strain, in a smaller cell or in a like compound, or from its own with Hf and Zr exchanged. This film comes from such a start. With steps from PET-MAD, r²SCAN+rVV10 relaxed 9 structures, and this is the lowest that keeps the phase. The others ended +0.14, +0.27, +0.32, +0.36, +0.40, +0.43, +0.43 and -0.73 eV from it. No larger cell was searched, and no other phase unless this film or a like one fell into it. Every atom was free, with no symmetry. The other functionals' values are single points on that structure and on its crystal's. By our own marks, a film keeps its phase if at most a twentieth of its middle layers' bonds break, as few are new, and as vectors they lie within 0.35 Å of the crystal's on average. A bond that moves by over 1.2 Å counts as broken.", "known_errors": ["We have no measured energy for this sort of ending.", "The crystals' ionisation energies in HSE06, one-shot or self-consistent, against 9 from photoemission on oxides and GaN: 7% off on average (our mark is 10%), and 3 are too large in size; the changes between them are 71% off (mark 50%), and 24 of 27 go the right way. This missed our marks.", "A search with twice the effort, from another seed, found a lower form, by over 0.02 J/m², in 3 of 34 films with an ending or moved ions that keep their phase. The largest gain was 0.09 J/m², or 8% of their mean surface energy.", "The records give the forms so found, but a film with no such start may have missed as much.", "With hydrogen on the faces, the levels depend on which of several nearly tied arrangements is lowest. In 33 of our first 94 watered films with several forms, those within 0.1 eV of each other differed by over 0.5 eV in the vacuum's step, and by up to 1.9 eV, or 30% of an ionisation energy.", "In PBEsol, Quantum ESPRESSO's energies for each area differ from VASP's by 1.1% on average, in 82 of our bare films.", "On average over the 306 of our bare Hf0.5Zr0.5O2 films that had both, one-shot HSE06 differs from self-consistent HSE06 by 0.2% in the energy for each area, +0.05 eV (+0.6%) in the ionisation energy and +0.13 eV (+2.4%) in the gap."], "doubts": ["Some of these results are doubtful; see the notes after them."], "thickness_at_the_crystal's_density_nm": 1.48, "r²SCAN+rVV10_phase": "Of the 36 bonds that its middle has as cut, it has broken 0, and it has made 0 new. As vectors they lie 0.11 Å from the crystal's. The coordination there is 5.9. So it keeps its phase. It is only metastable, as another film that was found lies 0.73 eV a cell (61 meV per cation) lower in r²SCAN+rVV10, at the same lattice. Of the 36 bonds that that one's middle has as cut, it has broken 4, and it has made 8 new. As vectors they lie 0.77 Å from the crystal's. The coordination there is 6.2. So it has left its phase, as it was cut. Of the compound's crystals that we calculated, each turned and strained to fit, the nearest to its middle is monoclinic (P2₁/c), with the atoms a root-mean-square 0.14 Å off, and the next is non-polar orthorhombic (Pbcn), at 0.32 Å.", "energies": {"about": "The film's energy over that of its crystal and the gases, for the area of its two faces, so it's their mean. The cell takes up 2 NH3 and gives off 2 H2O, as free molecules at 0 K.", "surface_energy_J_per_m2": {"r²SCAN+rVV10": 2.862, "r²SCAN": 2.665, "PBEsol": 2.424, "LDA": 2.685, "one-shot HSE06": 2.499, "HSE06": 2.49, "spread_as_percent_of_the_main_value": 15}, "the_compound's_usual_phase": "monoclinic (P2₁/c)", "the_film's_energy_over_that_phase's_crystal_and_the_gases_meV_per_cation": {"r²SCAN+rVV10": 1015.0, "r²SCAN": 929.8, "PBEsol": 894.1, "LDA": 1023.0, "one-shot HSE06": 853.1, "HSE06": 852.5}, "its_own_crystal's_part_of_that_meV_per_cation": {"r²SCAN+rVV10": 131.9, "r²SCAN": 107.4, "PBEsol": 146.2, "LDA": 194.4, "one-shot HSE06": 82.2, "HSE06": 84.1}, "coverage": "3.37 × (O replaced by NH) per nm²", "energy_of_the_change_from_the_bare_film_eV": {"for": "each (O replaced by NH)", "r²SCAN+rVV10": 1.119, "r²SCAN": 1.167, "PBEsol": 1.047, "LDA": 1.16, "one-shot HSE06": 1.133, "HSE06": 1.129, "methods_agree_on_the_sign": "yes"}}, "r²SCAN+rVV10_stress": {"about": "The film's stress beyond its crystal's, as the mean of its two faces. It's positive where a face would shrink, and x is along the cell's first axis.", "surface_stress_N_per_m": {"xx": 0.77, "yy": 6.03, "xy": -0.16}}, "levels_eV": {"the_top's_vacuum_over_the_bottom's": {"r²SCAN+rVV10": 0.0, "r²SCAN": 0.0, "PBEsol": 0.0, "LDA": 0.0, "HSE06": 0.0}, "about_the_edges": "Against the vacuum beside each face. The film's own edges are its last filled and first empty levels, wherever in the film they lie. The crystal's edges are those of the bulk, placed by the mean potential at the middle layers' cations, so they leave out surface states and confinement.", "the_film's_own_edges": {"r²SCAN+rVV10": {"top": {"ionisation_energy": 6.15, "electron_affinity": 2.24}, "bottom": {"ionisation_energy": 6.14, "electron_affinity": 2.23}, "gap": 3.91}, "one-shot HSE06": {"top": {"ionisation_energy": 6.75, "electron_affinity": 1.8}, "bottom": {"ionisation_energy": 6.75, "electron_affinity": 1.8}, "gap": 4.95}, "HSE06": {"top": {"ionisation_energy": 6.78, "electron_affinity": 1.89}, "bottom": {"ionisation_energy": 6.78, "electron_affinity": 1.89}, "gap": 4.88}}, "the_crystal's_edges": {"r²SCAN+rVV10": {"top": {"ionisation_energy": 6.8, "electron_affinity": 1.61}, "bottom": {"ionisation_energy": 6.8, "electron_affinity": 1.61}, "gap": 5.19}, "one-shot HSE06": {"top": {"ionisation_energy": 7.55, "electron_affinity": 1.15}, "bottom": {"ionisation_energy": 7.55, "electron_affinity": 1.15}, "gap": 6.4}, "HSE06": {"top": {"ionisation_energy": 7.55, "electron_affinity": 1.26}, "bottom": {"ionisation_energy": 7.55, "electron_affinity": 1.26}, "gap": 6.29}}, "change_in_the_crystal's_ionisation_energy_from_the_bare_film_as_the_faces'_mean": {"r²SCAN+rVV10": -1.13, "one-shot HSE06": -1.13, "HSE06": -1.13, "methods_agree_on_the_sign": "yes"}}, "r²SCAN+rVV10_structure": {"about": "Coordinations are Hoppe's effective ones, with their weighted bond lengths. An anion's charge is Bader's, with its hydrogens'. A face's anions are those down to 1.2 Å under its outer layer of cations.", "space_group_within_0.05_A": "Pc", "its_cut_leaves_two_like_faces": true, "the_crystal": {"coordination": 5.8, "bond_A": 2.089, "bader_charge_e": 2.68, "anions": ["8 O on 3 cations at 2.10 Å, -1.34 e"]}, "layers_of_cations_from_the_top": {"coordination": [4.7, 6.0, 5.9, 5.9, 6.0, 4.7], "bond_A": [2.064, 2.13, 2.091, 2.091, 2.13, 2.064], "bader_charge_e": [2.55, 2.61, 2.68, 2.68, 2.61, 2.55]}, "spacings_between_them_A": [2.231, 2.519, 2.454, 2.52, 2.231], "their_changes_from_the_crystal's_percent": [-9.9, 1.8, -0.8, 1.8, -9.9], "each_face's_anions_and_any_foreign_ones_inside": {"top": ["1 N on 4 cations at 2.17 Å, -1.73 e", "1 O on 2 cations at 2.00 Å, -1.25 e", "2 O on 3 cations at 2.13 Å, -1.35 e", "1 OH on 1 cation at 1.98 Å, -0.67 e"], "bottom": ["1 N on 4 cations at 2.17 Å, -1.73 e", "1 O on 2 cations at 2.00 Å, -1.25 e", "2 O on 3 cations at 2.13 Å, -1.35 e", "1 OH on 1 cation at 1.98 Å, -0.67 e"]}, "cell_A": [[5.209, 0.0, 0.0], [0.0, 5.694, 0.0], [0.0, 0.0, 31.1]], "fractional_positions": {"H": "0.1041 0.1346 0.7744; 0.1047 0.6346 0.2256", "O": "0.0995 0.1137 0.7439; 0.4861 0.5146 0.7298; 0.9394 0.4234 0.6688; 0.9716 0.9157 0.6581; 0.4508 0.5366 0.6473; 0.0998 0.1204 0.5870; 0.5977 0.9011 0.5848; 0.0896 0.6054 0.5752; 0.6040 0.3813 0.5719; 0.4380 0.6017 0.5035; 0.9508 0.4075 0.5017; 0.9509 0.9075 0.4984; 0.4380 0.1017 0.4965; 0.6041 0.8812 0.4281; 0.0898 0.1055 0.4249; 0.5979 0.4010 0.4153; 0.1000 0.6204 0.4130; 0.4510 0.0366 0.3527; 0.9719 0.4159 0.3419; 0.9397 0.9235 0.3312; 0.4864 0.0146 0.2703; 0.0996 0.6142 0.2561", "Hf": "0.2680 0.2898 0.6969; 0.2587 0.8265 0.6174; 0.2642 0.3204 0.5397; 0.2643 0.8204 0.4603; 0.2588 0.3265 0.3826; 0.2682 0.7898 0.3031", "Zr": "0.6819 0.7100 0.6875; 0.7544 0.1978 0.6235; 0.7617 0.6874 0.5392; 0.7617 0.1873 0.4608; 0.7545 0.6979 0.3765; 0.6821 0.2100 0.3126", "N": "0.4862 0.0293 0.6669; 0.4864 0.5293 0.3332"}}, "notes_on_the_results": {"doubts": ["Any faces with which it leaves its phase are passed over, so its faces needn't be those that it has at other thicknesses.", "The bare film that its change counts from is only metastable, 0.41 J/m² over one that has left the phase, in r²SCAN+rVV10.", "No barrier towards the lower film was calculated, so this one may only rest on a shoulder on the way there."]}, "run_times": ["a crystal's r²SCAN+rVV10 relaxation in VASP, with steps from PET-MAD, 5 runs (12 to 24 atoms): 246 to 776 s each on 16 vCPUs (AMD EPYC, Intel Xeon).", "a search of the faces with the learned potential PET-MAD, 5 runs (36 to 38 atoms): 132 to 244 s each on 16 vCPUs (AMD EPYC, Intel Xeon).", "a film's r²SCAN+rVV10 relaxation in VASP, with steps from PET-MAD, 14 runs (36 to 38 atoms): 605 to 1,620 s each on 16 vCPUs (AMD EPYC, Intel Xeon).", "relaxations with the learned potential PET-MAD, 7 runs (36 to 38 atoms): 30 to 71 s each on 8 vCPUs (AMD EPYC, Intel Xeon).", "a film's single points in VASP, in r²SCAN+rVV10, r²SCAN, PBEsol and the LDA, with Bader's charges by critic2, 2 runs (36 to 38 atoms): 658 to 661 s each on 16 vCPUs (Intel Xeon).", "a film's one-shot HSE06 single point in VASP, after one in r²SCAN+rVV10, 2 runs (36 to 38 atoms): 446 to 556 s each on 16 vCPUs (AMD EPYC, Intel Xeon).", "a film's HSE06 single point in VASP, after one in r²SCAN+rVV10, 2 runs (36 to 38 atoms): 2,638 to 3,040 s each on 32 vCPUs (AMD EPYC).", "a crystal's single points in VASP, in r²SCAN+rVV10, r²SCAN, PBEsol and the LDA, with Bader's charges by critic2 (12 atoms): 195 s on 8 vCPUs (AMD EPYC).", "a crystal's one-shot HSE06 single point in VASP, after one in r²SCAN+rVV10, 3 runs (12 atoms): 107 to 210 s each on 8 vCPUs (AMD EPYC, Intel Xeon).", "a crystal's HSE06 single point in VASP, after one in r²SCAN+rVV10 (12 atoms): 754 s on 16 vCPUs (AMD EPYC).", "a crystal's single points in VASP, in r²SCAN+rVV10, r²SCAN, PBEsol and the LDA, with Bader's charges by critic2, 2 runs (12 atoms): 199 to 322 s each on 16 vCPUs (AMD EPYC, Intel Xeon).", "a crystal's HSE06 single point in VASP, after one in r²SCAN+rVV10, 2 runs (12 atoms): 631 to 929 s each on 32 vCPUs (AMD EPYC, Intel Xeon).", "a molecule's r²SCAN+rVV10 relaxation in VASP, and its single points in the other functionals, 2 runs (3 to 4 atoms): 344 to 457 s each on 16 vCPUs (AMD EPYC, Intel Xeon)."]}